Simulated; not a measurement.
{"formula": "TaNb5Rh2", "space_group": "P-4m2", "property": "relaxed structure and formation energy", "method": {"name": "r²SCAN", "program": "dft", "known_error": "On alloys and other crystals with few anions or none in our tests, it missed measured formation enthalpies by 0.05 eV per atom and volumes by 1.5% on average. Its competing phases and elements may have used any of our builds. Put on one zero, their energies agreed within 0.13 meV per atom in nine of ten, but about one magnetic run in fifty ended in another state."}, "notes": ["A learned potential took the relaxation's first steps, and DFT finished it. No distortion of lower symmetry was looked for, except any that an order of spins or orbitals brings, so the crystal may be unstable against one.", "The values with spin–orbit coupling rest on a further run, with no atom moved. All the others leave it out.", "The hull is built from a list of measured and predicted phases of these elements, in the same method. Most of those were relaxed by a learned potential and then loosely by DFT, which in a few left the potential's cell as it was.", "In our tests the cohesive energies of 22 transition metals missed by 0.4 eV per atom on average, and a compound carries its elements' errors in proportion.", "The states at the Fermi level are averaged over about 0.1 eV.", "A label such as Nb1 counts that element's sites, in the structure's order.", "The formation energy is relative to bcc Ta, bcc Nb and fcc Rh.", "Our list of phases has no other structure of this formula, so none was compared."], "structure": {"cell": {"a": 5.136, "c": 5.168}, "sites": [["Ta", "1a", 0, 0, 0], ["Nb", "1d", 0, 0, 0.5], ["Nb", "4k", 0.2494, 0.5, 0.2495], ["Rh", "2g", 0, 0.5, 0.7521]], "relaxed_in": "r²SCAN", "before_relaxation": {"source": "a calculated one from the Open Quantum Materials Database", "space_group": "P-4m2", "cell": {"a": 5.164, "c": 5.181}, "sites": [["Ta", "1a", 0, 0, 0], ["Nb", "1d", 0, 0, 0.5], ["Nb", "4k", 0.2497, 0.5, 0.2497], ["Rh", "2g", 0, 0.5, 0.7507]]}}, "values": {"formation_energy_eV_per_atom": -0.324, "energy_above_hull_meV_per_atom": 0, "cohesive_energy_eV_per_atom": 6.7, "band_gap_eV": 0.0, "states_at_fermi_level_per_eV_per_atom": 0.51, "unenhanced_sommerfeld_coefficient_mJ_per_K2_per_mol_of_atoms": 1.21, "density_g_per_cm3": 10.37, "volume_Å3_per_atom": 17.04, "magnetic_order": "none", "formation_energy_with_spin_orbit_eV_per_atom": -0.327, "band_gap_with_spin_orbit_eV": 0.0, "states_at_fermi_level_with_spin_orbit_per_eV_per_atom": 0.53, "dimensions_of_bonding": 3, "is_polar": false, "nearest_neighbours_Å": {"Nb–Nb": 2.56, "Ta–Nb": 2.58, "Ta–Rh": 2.87}, "neighbours": {"Ta": "10 Nb (2 at 2.58 and 8 at 3.15 Å) and 4 Rh at 2.87 Å", "Nb1": "2 Ta at 2.58 Å (180° apart), 4 Rh at 2.88 Å and 8 Nb at 3.15 Å", "Nb2": "8 Nb (2 at 2.56 to 2.57 and 6 at 3.15 to 3.16 Å), 4 Rh (3 at 2.87 and 1 at 2.90 Å) and 2 Ta at 3.15 Å", "Rh": "2 Ta at 2.87 Å and 10 Nb (6 at 2.87, 2 at 2.88 and 2 at 2.90 Å) [icosahedron]"}, "lowest_mixture_of_other_formulas": [{"formula": "Nb3Rh", "space_group": "Pm-3n", "share_of_atoms": 0.667, "formation_energy_eV_per_atom": -0.315, "structure_is_from": "the Materials Project"}, {"formula": "Ta3Nb3Rh2", "space_group": "Pmm2", "share_of_atoms": 0.333, "formation_energy_eV_per_atom": -0.342, "structure_is_from": "OQMD"}], "energy_above_that_mixture_meV_per_atom": 0}, "notes_on_the_results": {"notes": ["The relaxed crystal is itself among the listed phases, one from OQMD.", "No lower state came from starting with parallel or opposed spins."]}, "run_times": {"relaxation_and_ground_state": ["The learned potential PET-MAD, first guess at the structure, which DFT may not use (8 atoms): 13 s on 4 vCPUs (AMD EPYC).", "r²SCAN single point, 10 runs: from 9 s (8 atoms, 250 k-points, light settings) to 32 s (16 atoms, 128 k-points, spin-polarised, light settings) on 4 vCPUs (AMD EPYC), summing to 3.0 min.", "r²SCAN single point, 2 runs (16 atoms, spin-polarised, light settings): 14 s (5×5×5 k-mesh) and 16 s (128 k-points) on 16 vCPUs (AMD EPYC).", "r²SCAN relaxation (8 atoms, 250 k-points, 5 steps): 21 s on 4 vCPUs (AMD EPYC).", "r²SCAN single point with band energies (8 atoms, 320 k-points, bands at 168 k-points): 15 s on 4 vCPUs (AMD EPYC).", "r²SCAN single point with density of states (8 atoms, 128 k-points, 1,024-point k-mesh for the density of states): 12 s on 4 vCPUs (AMD EPYC).", "r²SCAN+SOC single point with density of states (8 atoms, 128 k-points, 1,024-point k-mesh for the density of states): 21 s on 16 vCPUs (AMD EPYC).", "Together these used 30 vCPU-minutes."]}}